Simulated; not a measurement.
{"formula": "CaMoN3", "space_group": "C2/m", "property": "spin–orbit splittings at the band edges", "method": {"name": "r²SCAN with spin–orbit coupling", "program": "dft", "known_error": "In our tests on 11 semiconductors with no atom heavier than tellurium, r²SCAN's split-off energies were typically 5% under the measured ones (in Carrier and Wei, arXiv:cond-mat/0403409), while its gaps are usually too narrow, and its spin splittings have had only one test against measurement (Sakano et al., arXiv:1205.3005)."}, "notes": ["The bands, and so the gap, were made self-consistent with spin–orbit coupling, with no atom moved.", "The crystal has an inversion, which with time reversal keeps every level twofold, so no band's spins are split.", "Coordinates of k are in the reciprocal axes of the conventional cell.", "The remaining notes are on the crystal's structure and ground state.", "The gap in r²SCAN is typically 20 to 30% too narrow, by our tests."], "caution": "The crystal's structure or ground state is in some doubt; see the notes after the results.", "values": {"r²SCAN_gap_without_the_coupling_eV": 1.17, "r²SCAN_gap_with_the_coupling_eV": 1.17, "valence_top_at": "near k = (0.58, 0.39, −0.08)", "conduction_bottom_at": "zone-boundary point k = (0.5, 0.5, 0)", "valence_spin_splitting_meV": 0, "valence_spin_splitting_coefficient_α_eV_Å": 0, "conduction_spin_splitting_meV": 0, "conduction_spin_splitting_coefficient_α_eV_Å": 0}, "structure": {"cell": {"a": 12.263, "b": 3.693, "c": 6.378, "beta": 104.81}, "sites": [["Ca", "4i", 0.1234, 0, 0.3312], ["Mo", "4i", 0.3492, 0, 0.1418], ["N", "4i", 0.1783, 0, 0.9859], ["N", "4i", 0.3437, 0, 0.415], ["N", "4i", 0.4973, 0, 0.8916]], "relaxed_in": "r²SCAN", "starting_structure": "a calculated one from the Materials Project"}, "ground_state": {"method": "r²SCAN", "program": "dft", "energy_above_hull_meV_per_atom": 115, "magnetic_order": "none"}, "notes_on_the_results": {"notes": ["Without the coupling, neither edge is a threefold level that lies clear of the other bands, so no split-off energy is given.", "The remaining notes are on the crystal's structure and ground state.", "Learned potentials relaxed some other structures of this formula and put them higher, and DFT didn't calculate them, so one may still be lower."]}, "run_times": {"this_property": ["r²SCAN+SOC single point with band energies (10 atoms, 72 k-points, with a search for the band edges over many further k-points): 9 s on 16 vCPUs (AMD EPYC)."]}}